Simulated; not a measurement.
{"formula": "AgPdPt2O6", "space_group": "Cmmm", "property": "electric field gradients and quadrupole couplings", "method": {"name": "r²SCAN", "program": "dft", "known_error": "In our tests on 74 crystals, none a known magnet or with a U, 83 quadrupole couplings lay typically 10% from the measured ones, but small ones can be far off, and in four salts with nearly degenerate d orbitals Fe's Mössbauer splittings were mostly 1.6 to 3 times too large."}, "notes": ["The gradients are for atoms at rest. Vzz is the tensor's principal value of largest size. A coupling is the size of eQVzz/h, for the isotope's tabulated quadrupole moment Q (Stone, IAEA, INDC(NDS)-0833, 2021). A site's number counts its element's sites in the structure's order.", "Spin–orbit coupling is left out, which can move the gradients at and beside Pt. In our tests it moved some heavy elements' by next to nothing, and Bi's in Bi₂Se₃ by over half.", "The gradients are those of the magnetic state, whose order, uneven filling of the orbitals or slight distortion can give a site a gradient or an asymmetry that the structure's symmetry forbids. Where it makes a site's atoms differ, the largest is given. An NQR line leaves out the hyperfine field of that order, which would split it.", "The remaining notes are on the crystal's structure and ground state.", "Without a U, r²SCAN can turn an insulating oxide or halide with moments into a metal.", "r²SCAN can give a metal moments that are too large, or that the real one lacks, and can choose the wrong order."], "caution": "Some of these results are doubtful; see the notes after them.", "structure": {"cell": {"a": 7.227, "b": 10.328, "c": 3.122}, "sites": [["Ag", "2a", 0, 0, 0], ["Pd", "2b", 0.5, 0, 0], ["Pt", "4f", 0.25, 0.25, 0.5], ["O", "4j", 0, 0.1638, 0.5], ["O", "8p", 0.2022, 0.369, 0]], "relaxed_in": "r²SCAN", "starting_structure": "a calculated one from the Open Quantum Materials Database"}, "values": {"sites": {"Ag": {"Vzz_1e21_V_per_m2": 10.1, "asymmetry": 0.81}, "Pd": {"Vzz_1e21_V_per_m2": null}, "Pt": {"Vzz_1e21_V_per_m2": null}, "O1": {"Vzz_1e21_V_per_m2": -9.87, "asymmetry": 0.78, "Vzz_axis": "along c", "isotope": "17O", "quadrupole_coupling_size_MHz": 6.11, "highest_NQR_line_MHz": 1.68}, "O2": {"Vzz_1e21_V_per_m2": -12.6, "asymmetry": 0.11, "Vzz_axis": "at 73° to its shortest bond (to Pd)", "isotope": "17O", "quadrupole_coupling_size_MHz": 7.82, "highest_NQR_line_MHz": 2.34}}}, "ground_state": {"method": "r²SCAN", "program": "dft", "energy_above_hull_meV_per_atom": 0, "magnetic_order": "ferromagnetic", "kind_of_order_is_decided_in_this_method": false}, "notes_on_the_results": {"notes": ["In 10²¹ V/m², Vzz comes out as +4.08 (asymmetry 0.82) at Pd and −9.36 (asymmetry 0.80) at Pt. That isn't given as a value, since it's what is left of large parts that cancel, on which our codes have disagreed.", "By Löwdin's projections, O1's p orbital along the axis of Vzz holds 1.77 electrons, and the two across it 1.56 each on average; O2's p orbital along the axis of Vzz holds 1.83 electrons, and the two across it 1.54 each on average. These counts move charge from anions to cations, so they compare only between sites with like neighbours, and to about 0.03 electron. In our tests such counts followed large changes of a gradient, but not always those of about 10%.", "At Ag, a coarser mesh of k-points may change the gradient by up to a quarter, or by 0.04 × 10²¹ V/m² where it is small.", "Where the asymmetry is near 1, Vzz's sign and axis say little.", "The remaining notes are on the crystal's structure and ground state.", "The magnetic order is undecided, since the lowest states are too close to rank with confidence."]}, "run_times": {"this_property": ["r²SCAN single point with electric field gradients, 2 runs (10 atoms, spin-polarised): 49 s (1,620 k-points) and 1.8 min (3,328 k-points) on 16 vCPUs (AMD EPYC).", "r²SCAN single point (10 atoms, 768 k-points, spin-polarised): 29 s on 16 vCPUs (AMD EPYC).", "Together these used 49 vCPU-minutes."]}}